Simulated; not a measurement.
{"formula": "Sr3SnN", "space_group": "C2/m", "property": "refractive index and optical absorption", "method": {"name": "r²SCAN+rVV10 by independent particles, moved to HSE06's gap, without excitons, local fields, phonons or spin–orbit coupling", "program": "dft", "known_error": "In our tests on 54 crystals with direct gaps over 1.2 eV, it missed the refractive index measured below the gap by 3% on average, while Abbe numbers were about a quarter too high, and absorption near the edge was often only half the measured."}, "notes": ["Coordinates of k are in the reciprocal axes of the conventional cell."], "caution": "Some of these results are doubtful; see the notes after them.", "values": {"refractive_index_at_long_wavelengths": 3.65, "electronic_permittivity": 13.3, "refractive_index_at_589_nm": 3.21, "refractive_index_at_589_nm_by_polarisation": {"at 42° from a": 2.45, "along b": 3.68, "at 27° from c": 4.23}, "birefringence_at_long_wavelengths": 0.541, "birefringence_at_589_nm": 1.785, "abbe_number": null, "onset_of_direct_absorption_at_1_per_μm_eV": 0.76, "onset_above_band_gap_eV": 0.28, "onset_of_direct_absorption_at_10_per_μm_eV": 1.08, "direct_absorption_at_589_nm_per_μm": 48, "efficiency_of_an_ideal_solar_cell_0.5_μm_thick_by_direct_absorption_percent": 12.0}, "structure": {"cell": {"a": 11.989, "b": 7.824, "c": 6.568, "beta": 104.53}, "sites": [["Sr", "4i", 0.1628, 0, 0.3248], ["Sr", "8j", 0.0847, 0.2154, 0.7895], ["Sn", "4i", 0.3627, 0, 0.7989], ["N", "2a", 0, 0, 0], ["N", "2c", 0, 0, 0.5]], "relaxed_in": "r²SCAN+rVV10", "starting_structure": "a calculated one from the Open Quantum Materials Database"}, "ground_state": {"method": "r²SCAN+rVV10", "program": "dft", "energy_above_hull_meV_per_atom": 23, "magnetic_order": "none"}, "notes_on_the_results": {"notes": ["Every transition is moved up by 0.14 eV, which makes the least direct gap 0.71 eV, as in HSE06. The band gap in HSE06 is 0.49 eV, and without phonons nothing is absorbed between the two.", "The transition across r²SCAN+rVV10's least direct gap, at a point near k = (0.4, 0, 0.18), is weak: its Kane energy 2|p|²/m is 0.89 eV, as a mean over polarisations. The first transition at that point whose mean Kane energy is 1 eV or more lies 0.07 eV higher.", "Some polarisation reaches 1 per μm at 0.72 eV, and at 1.00 eV all of them do, a spread of 0.29 eV. The first polarisation lies at 34° from c and the last at 26° from a, 68° apart.", "Up to 8 eV, the mean ε₂, smoothed by 0.1 eV, has a peak of 18 at 1.9 eV.", "Light of 589 nm lies above the direct gap, so the index there is the real part of a complex one, which we haven't tested and which can change fast with the wavelength. The mean index doesn't rise from 656 nm to 486, where it is 4.58 and 2.62, so it has no Abbe number.", "Sunlight (AM1.5G) offers 66.8 mA/cm² above the band gap of 0.49 eV, of which a film 500 nm thick on a mirror, with no reflection at its front, absorbs 57.3 by direct transitions. With only the radiative loss of a perfect absorber with that gap, a film's efficiency would be 12.0%.", "Spin–orbit coupling, which is left out, narrows the least direct gap by 0.07 eV, and may move the onsets by as much.", "The onsets share the error of HSE06's gap. In our tests on 27 semiconductors to which it gave under 1 eV, HSE06 missed the measured gap by 0.2 eV on average.", "The remaining notes are on the crystal's structure and ground state.", "Another structure of this formula, one from OQMD in space group Pm-3m, lies 12 meV per atom below the crystal.", "In r²SCAN+rVV10, a gap as narrow as this crystal's is often half the real one, or less."]}, "run_times": {"this_property": ["HSE06 single point with band energies (10 atoms, 60 k-points, bands at 6 k-points): 37 s on 16 vCPUs (Intel Xeon).", "r²SCAN+rVV10 single point with independent-particle optics (10 atoms, 135 k-points, 132 bands, k·p interpolation between the k-points): 39 s on 16 vCPUs (Intel Xeon).", "r²SCAN+rVV10 single point with independent-particle optics (10 atoms, 135 k-points, 1 k-point for the optics, 47 empty bands): 26 s on 16 vCPUs (Intel Xeon).", "Together these used 27 vCPU-minutes."]}}